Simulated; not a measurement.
{"formula": "TiW", "space_group": "P2_1/m", "property": "shifts of the vibrations at Γ with pressure", "method": {"name": "harmonic modes at Γ, from force constants by displacements in r²SCAN, in cells with 2% less and more volume, with the shape and atoms relaxed, in the same magnetic order", "program": "The DFT code, with our own scripts for the modes and their slopes", "known_error": "In our only test on a metal, Sb, the slope was nearly twice the measured one, while in 14 insulators without moments, half of 62 measured slopes, all under 10 cm⁻¹ per GPa, were met within 0.4."}, "notes": ["A Grüneisen parameter is −d ln ν/d ln V, and a slope is that times the frequency over the bulk modulus, both at zero pressure and 0 K.", "In our tests, two codes' Grüneisen parameters differed by up to 0.15 for lines above 170 cm⁻¹, and mostly by up to 0.4 for those from 90 to 150, and none under 90 was compared. For a line near 90 cm⁻¹ that pressure softens fast, they were −5.9 and −4.4.", "In our tests on 20 non-magnetic metals in r²SCAN, 1.5 times the k-points along each axis changed the highest line's Grüneisen parameter by 3% or less in 18, and by 10 and 14% in the other two.", "The cell's angles change too, so the axes' changes needn't add up to the volume's.", "The k-points can move a metal's low modes far: in our tests a denser mesh raised one by half in one metal, and made a large imaginary one real in another.", "The values leave out spin–orbit coupling."], "caution": "Some of these results are doubtful; see the notes after them.", "structure": {"cell": {"a": 2.747, "b": 4.503, "c": 5.299, "beta": 100.42}, "sites": [["Ti", "2e", 0.1435, 0.25, 0.3751], ["W", "2e", 0.6064, 0.25, 0.8809]], "relaxed_in": "r²SCAN", "starting_structure": "a calculated one from the Alexandria database"}, "values": {"highest_mode_slope_cm-1_per_GPa": 2.2, "highest_mode_gruneisen_parameter": 1.68, "least_gruneisen_parameter_of_modes_from_50_cm-1": 0.7, "modes": [{"frequency_cm-1": 134, "symmetry": "Ag", "allowed_in": "Raman", "gruneisen_parameter": 0.7, "slope_cm-1_per_GPa": 0.5, "kinetic_energy_and_motion": "W 95%"}, {"frequency_cm-1": 139, "symmetry": "Bg", "allowed_in": "Raman", "gruneisen_parameter": 2.2, "slope_cm-1_per_GPa": 1.5, "kinetic_energy_and_motion": "W 95%"}, {"frequency_cm-1": 146, "symmetry": "Bu", "allowed_in": "infrared", "gruneisen_parameter": 1.2, "slope_cm-1_per_GPa": 0.9, "kinetic_energy_and_motion": "Ti 79%, W 21%"}, {"frequency_cm-1": 158, "symmetry": "Ag", "allowed_in": "Raman", "gruneisen_parameter": 0.9, "slope_cm-1_per_GPa": 0.7, "kinetic_energy_and_motion": "W 83%, Ti 17%"}, {"frequency_cm-1": 169, "symmetry": "Au", "allowed_in": "infrared", "gruneisen_parameter": 1.5, "slope_cm-1_per_GPa": 1.3, "kinetic_energy_and_motion": "Ti 79%, W 21%"}, {"frequency_cm-1": 199, "symmetry": "Ag", "allowed_in": "Raman", "gruneisen_parameter": 1.28, "slope_cm-1_per_GPa": 1.3, "kinetic_energy_and_motion": "Ti 82%, W 18%"}, {"frequency_cm-1": 222, "symmetry": "Bg", "allowed_in": "Raman", "gruneisen_parameter": 1.8, "slope_cm-1_per_GPa": 2.0, "kinetic_energy_and_motion": "Ti 95%"}, {"frequency_cm-1": 241, "symmetry": "Bu", "allowed_in": "infrared", "gruneisen_parameter": 2.15, "slope_cm-1_per_GPa": 2.6, "kinetic_energy_and_motion": "Ti 79%, W 21%"}, {"frequency_cm-1": 267, "symmetry": "Ag", "allowed_in": "Raman", "gruneisen_parameter": 1.68, "slope_cm-1_per_GPa": 2.2, "kinetic_energy_and_motion": "Ti 95%"}], "bulk_modulus_GPa": 199, "percent_change_of_axes_for_1_percent_of_volume": {"a": 0.27, "b": 0.31, "c": 0.41}}, "ground_state": {"method": "r²SCAN", "program": "dft", "energy_above_hull_meV_per_atom": 48, "magnetic_order": "antiferromagnetic", "kind_of_order_is_decided_in_this_method": false}, "notes_on_the_results": {"notes": ["If it's really a metal, free electrons largely hide the infrared lines.", "A separate calculation of its harmonic spectrum, by frozen waves, found no imaginary mode at its own wavevectors.", "The remaining notes are on the crystal's structure and ground state.", "The magnetic order is undecided, since the lowest states are too close to rank with confidence. DFT often gives a metal weak moments that the real one lacks, so this one's may not be real."]}, "run_times": {"this_property": ["r²SCAN relaxation in a fixed cell, 9 runs (4 atoms, 3,420 k-points, spin-polarised): from 50 s (1 step) to 2.3 min (5 steps) on 16 vCPUs (AMD EPYC), summing to 14 min.", "r²SCAN finite-difference Γ-point phonons with their ground state, 3 runs (4 atoms, 3,200 k-points, spin-polarised): 8.4 to 25 min each on 16 vCPUs, summing to 51 min.", "Together these used 17 vCPU-hours."]}}